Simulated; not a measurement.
{"material": "amorphous La₀.₉Si₀.₁O₁.₅₅ on Si₃Ge", "family": "amorphous insulators on silicon, germanium and other cubic channels", "design": {"channel": "Si3Ge", "host": "La", "guest": "Si", "share": 0.1, "nitrogen": 0}, "what": "one cell of amorphous La₀.₉Si₀.₁O₁.₅₅", "formula": "La34O59Si4", "method": "Quenched from the melt with the learned potential PET-MAD, which also gave the vibrations, and relaxed with its cell in r²SCAN (our DFT code). The gap with vibrations is from one snapshot, so its difference from the gap at rest is noisy. A gap is at Γ. It passes over one filled level for every 20 anions, and up to as many empty ones that are spread over fewer than ten atoms. The optical permittivity is from r²SCAN in VASP.", "check_against_measurements": {"summary": "This method failed its check, against internal photoemission from one group on 12 channels and photoemission from seven groups on silicon. Between channels, a change in the insulator's conduction edge over the channel's valence edge was 0.68 eV off (root mean square), where 0.5 was allowed and predicting no change gives 0.70. A change of insulator was 0.69 eV off for electrons, against 0.64, and 0.87 for holes, against 0.92. Without silica, both were about twice as far off as predicting no change. Against internal photoemission, the conduction edges of insulators other than silica lay 0.5 eV too low on silicon, on average, and 0.5 eV too high on germanium. Barriers for holes were 0.7 eV too high on average, and Al₂O₃'s and HfO₂'s on silicon 0.9 to 2.3 eV too high. Nine of the alloy channels weren't compared, SiGe among them. The channel's gap, which the barrier for electrons subtracts, is unchecked, as are the density, the permittivity and the bonds.", "properties": {}}, "caveats": ["By our own rule, a cell is partly crystallised if its cations' strongest Bragg peak is over half a perfect crystal's. Glassy ones have 0.15 to 0.4 of it, and some lie between.", "The hybrid's gaps of these glasses can miss those of real films by about 2 eV either way. Silica's is 9.9 eV against a measured 8.9 (Afanas'ev and Stesmans, 2000)."], "quench_ps": 13.8, "partly_crystallised": false, "density_g_cm3": 5.978, "optical_permittivity_zz": 4.083, "gap_ev": {"r2scan": 3.944, "hse06": 4.955, "dielectric_dependent_pbe0": 5.65, "dielectric_dependent_pbe0_with_vibrations": 5.516}, "cations": {"La": {"anions_around": 6.529, "median_bond_angstrom": 2.474}, "Si": {"anions_around": 4.0, "median_bond_angstrom": 1.643}}, "largest_force_left_ev_angstrom": 0.049, "structure_from_learned_potential": {"lattice_angstrom": [[11.688, 0.0, 0.0], [0.0, 11.688, 0.0], [0.0, 0.0, 11.688]], "sites_fractional": [["O", 0.8751, 0.8504, 0.335], ["La", 0.8083, 0.4457, 0.3308], ["O", 0.8833, 0.424, 0.1465], ["O", 0.6716, 0.109, 0.7046], ["La", 0.8706, 0.0178, 0.1334], ["O", 0.2806, 0.5947, 0.7171], ["O", 0.5329, 0.6097, 0.5377], ["La", 0.3485, 0.5106, 0.556], ["O", 0.7411, 0.0715, 0.2708], ["O", 0.2501, 0.9251, 0.4713], ["O", 0.7385, 0.8536, 0.13], ["O", 0.0734, 0.7675, 0.2161], ["O", 0.2321, 0.005, 0.2204], ["O", 0.3313, 0.0508, 0.0286], ["La", 0.1143, 0.691, 0.6466], ["La", 0.3827, 0.2233, 0.7226], ["O", 0.5079, 0.2612, 0.8826], ["O", 0.9092, 0.1998, 0.0699], ["La", 0.0732, 0.9137, 0.3536], ["Si", 0.7754, 0.1984, 0.7287], ["O", 0.1264, 0.1328, 0.4921], ["O", 0.1159, 0.4894, 0.1244], ["La", 0.8367, 0.9176, 0.6917], ["La", 0.3874, 0.8228, 0.8097], ["La", 0.5532, 0.0046, 0.5791], ["O", 0.2338, 0.3886, 0.3654], ["O", 0.0939, 0.0064, 0.0335], ["O", 0.4452, 0.0175, 0.7591], ["O", 0.1954, 0.8427, 0.7547], ["O", 0.5062, 0.6108, 0.0248], ["O", 0.9612, 0.3157, 0.3749], ["O", 0.9567, 0.5955, 0.3626], ["La", 0.6701, 0.8855, 0.3229], ["La", 0.3113, 0.1028, 0.4022], ["O", 0.5161, 0.8756, 0.9662], ["Si", 0.5645, 0.7122, 0.6265], ["La", 0.2838, 0.5855, 0.0382], ["O", 0.7291, 0.9109, 0.8548], ["O", 0.4845, 0.9824, 0.3821], ["La", 0.1767, 0.432, 0.7997], ["La", 0.8816, 0.7131, 0.1975], ["O", 0.5956, 0.1729, 0.0813], ["O", 0.5613, 0.677, 0.7627], ["O", 0.7804, 0.5133, 0.5407], ["O", 0.5161, 0.7766, 0.2641], ["La", 0.3892, 0.2608, 0.0441], ["La", 0.9635, 0.5311, 0.9947], ["O", 0.3661, 0.4385, 0.1768], ["O", 0.3847, 0.2412, 0.266], ["O", 0.0088, 0.876, 0.5554], ["La", 0.393, 0.8645, 0.1224], ["La", 0.6181, 0.3957, 0.5444], ["La", 0.0888, 0.322, 0.5277], ["O", 0.8929, 0.1564, 0.6624], ["O", 0.9047, 0.7275, 0.993], ["La", 0.5919, 0.0602, 0.9006], ["O", 0.9883, 0.378, 0.8661], ["La", 0.862, 0.4956, 0.7253], ["La", 0.8442, 0.7011, 0.4928], ["O", 0.7935, 0.188, 0.8673], ["La", 0.5313, 0.4817, 0.8588], ["O", 0.4607, 0.8083, 0.6083], ["La", 0.8594, 0.1283, 0.4343], ["La", 0.5364, 0.578, 0.2216], ["O", 0.46, 0.4243, 0.3815], ["La", 0.3779, 0.7886, 0.4166], ["La", 0.0085, 0.1652, 0.8839], ["Si", 0.3574, 0.3751, 0.3001], ["La", 0.7455, 0.3215, 0.0283], ["La", 0.5936, 0.2057, 0.2757], ["La", 0.1466, 0.5946, 0.2983], ["O", 0.4823, 0.4069, 0.6827], ["O", 0.7421, 0.3279, 0.6917], ["O", 0.2803, 0.7846, 0.9834], ["O", 0.9056, 0.6939, 0.6865], ["La", 0.039, 0.2939, 0.194], ["O", 0.443, 0.1701, 0.5416], ["O", 0.7436, 0.9867, 0.5072], ["La", 0.6839, 0.7566, 0.9573], ["O", 0.2271, 0.6593, 0.4751], ["O", 0.7163, 0.2718, 0.4194], ["O", 0.3385, 0.4215, 0.9262], ["O", 0.0483, 0.4872, 0.6452], ["La", 0.134, 0.0058, 0.6527], ["O", 0.648, 0.3876, 0.2001], ["O", 0.2565, 0.3535, 0.6246], ["O", 0.1171, 0.6113, 0.8993], ["O", 0.7205, 0.6359, 0.3031], ["Si", 0.2073, 0.0629, 0.0939], ["O", 0.1732, 0.1847, 0.7731], ["O", 0.679, 0.7814, 0.5902], ["La", 0.0825, 0.8231, 0.9306], ["O", 0.9841, 0.0777, 0.277], ["O", 0.3186, 0.6805, 0.2246], ["O", 0.1866, 0.2021, 0.0907], ["O", 0.9957, 0.9729, 0.8052], ["O", 0.7402, 0.4939, 0.9091]]}, "structure_after_r2scan": {"lattice_angstrom": [[11.874, -0.22, -0.102], [-0.22, 11.315, -0.087], [-0.102, -0.087, 11.953]], "sites_fractional": [["O", 0.8764, 0.8628, 0.3253], ["La", 0.8092, 0.4458, 0.3423], ["O", 0.8828, 0.4399, 0.1576], ["O", 0.6798, 0.0935, 0.7054], ["La", 0.8735, 0.0114, 0.1308], ["O", 0.2786, 0.6122, 0.715], ["O", 0.5592, 0.5928, 0.5533], ["La", 0.3628, 0.5242, 0.5678], ["O", 0.7441, 0.0702, 0.2622], ["O", 0.252, 0.9277, 0.4709], ["O", 0.738, 0.8388, 0.1279], ["O", 0.0672, 0.7685, 0.2235], ["O", 0.2271, 0.0131, 0.2284], ["O", 0.3209, 0.0492, 0.0369], ["La", 0.1133, 0.6951, 0.6268], ["La", 0.381, 0.2227, 0.7246], ["O", 0.5039, 0.2579, 0.885], ["O", 0.9094, 0.204, 0.0672], ["La", 0.0717, 0.9242, 0.3534], ["Si", 0.7782, 0.1962, 0.7305], ["O", 0.1264, 0.1346, 0.4903], ["O", 0.1172, 0.4899, 0.1249], ["La", 0.8349, 0.921, 0.7042], ["La", 0.379, 0.8125, 0.8001], ["La", 0.553, 0.0025, 0.5745], ["O", 0.226, 0.3714, 0.3471], ["O", 0.0882, 0.9987, 0.0425], ["O", 0.4453, 0.0137, 0.7513], ["O", 0.1911, 0.8465, 0.7472], ["O", 0.5103, 0.6054, 0.031], ["O", 0.9563, 0.3171, 0.3758], ["O", 0.9585, 0.6077, 0.3797], ["La", 0.6709, 0.8789, 0.3139], ["La", 0.3157, 0.1121, 0.4076], ["O", 0.5162, 0.874, 0.9596], ["Si", 0.5704, 0.7071, 0.6364], ["La", 0.2811, 0.5805, 0.0403], ["O", 0.7402, 0.9145, 0.8692], ["O", 0.4837, 0.9904, 0.3764], ["La", 0.1758, 0.4336, 0.7918], ["La", 0.8835, 0.7073, 0.1999], ["O", 0.5979, 0.1682, 0.077], ["O", 0.5486, 0.6743, 0.7685], ["O", 0.7843, 0.5103, 0.5404], ["O", 0.5116, 0.7726, 0.2586], ["La", 0.3844, 0.2583, 0.0428], ["La", 0.9658, 0.5258, 0.9935], ["O", 0.3653, 0.4372, 0.1731], ["O", 0.3913, 0.2395, 0.2646], ["O", 0.0025, 0.8836, 0.5497], ["La", 0.3973, 0.8658, 0.1114], ["La", 0.6139, 0.3832, 0.5494], ["La", 0.0972, 0.3317, 0.5138], ["O", 0.8919, 0.1542, 0.6662], ["O", 0.9132, 0.7252, 0.9959], ["La", 0.5943, 0.0582, 0.8953], ["O", 0.9909, 0.3783, 0.8583], ["La", 0.8674, 0.4974, 0.7188], ["La", 0.8374, 0.7141, 0.494], ["O", 0.7938, 0.1928, 0.8665], ["La", 0.5343, 0.4758, 0.8658], ["O", 0.4657, 0.7921, 0.5956], ["La", 0.8554, 0.1211, 0.4293], ["La", 0.543, 0.5708, 0.2218], ["O", 0.4455, 0.4411, 0.38], ["La", 0.3717, 0.7937, 0.4017], ["La", 0.0085, 0.1692, 0.8883], ["Si", 0.3533, 0.3752, 0.2948], ["La", 0.7461, 0.3224, 0.0361], ["La", 0.5931, 0.1952, 0.2704], ["La", 0.1412, 0.5961, 0.2974], ["O", 0.4834, 0.4042, 0.6902], ["O", 0.7385, 0.3247, 0.6913], ["O", 0.2821, 0.7835, 0.9762], ["O", 0.9146, 0.6975, 0.6852], ["La", 0.0374, 0.2943, 0.1988], ["O", 0.4547, 0.1789, 0.5471], ["O", 0.7336, 0.9744, 0.4941], ["La", 0.6832, 0.7507, 0.9576], ["O", 0.233, 0.6497, 0.4699], ["O", 0.7116, 0.2643, 0.4197], ["O", 0.3339, 0.4169, 0.9222], ["O", 0.0483, 0.4871, 0.6414], ["La", 0.1282, 0.0146, 0.6533], ["O", 0.6482, 0.388, 0.2055], ["O", 0.2615, 0.3584, 0.6175], ["O", 0.1198, 0.6046, 0.905], ["O", 0.7211, 0.646, 0.3157], ["Si", 0.2004, 0.0628, 0.1026], ["O", 0.1724, 0.1931, 0.7779], ["O", 0.6864, 0.7832, 0.6243], ["La", 0.0841, 0.8203, 0.923], ["O", 0.9853, 0.0887, 0.2713], ["O", 0.3026, 0.6922, 0.2217], ["O", 0.1822, 0.2059, 0.092], ["O", 0.9993, 0.9753, 0.8068], ["O", 0.7389, 0.4961, 0.9161]]}, "run_times": ["r²SCAN and HSE06 on the channel's crystal in our DFT code (8 atoms): 120 s on 16 vCPUs (Intel Xeon).", "melt, quench and vibrations of the glass with PET-MAD, 6 runs (97 atoms): 786 to 857 s each on 4 vCPUs (Intel Xeon).", "r²SCAN relaxation of the glass in our DFT code, 6 runs (97 atoms): 129 to 767 s each on 16 vCPUs (AMD EPYC, Intel Xeon).", "levels of the glass in our DFT code, once with HSE06 and twice with dielectric-dependent PBE0, 6 runs (97 atoms): 252 to 488 s each on 16 vCPUs (AMD EPYC, Intel Xeon).", "melt and quench of the insulator on the channel with PET-MAD, 10 runs (206 atoms): 601 to 1,225 s each on 16 vCPUs (AMD EPYC, Intel Xeon).", "r²SCAN relaxation of the stack in our DFT code, 10 runs (206 atoms): 216 to 392 s each on 16 vCPUs (AMD EPYC, Intel Xeon)."]}